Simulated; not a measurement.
{"formula": "BaRuO3", "space_group": "R-3m", "property": "core-level shift in X-ray photoemission", "of": {"line": "O 1s", "reference": "IrO₂, in space group 136"}, "method": {"name": "r²SCAN without spin–orbit coupling, with a core electron taken out of one atom in a supercell of 60 atoms, and the valence electrons relaxed (ΔSCF). Our own script subtracts the reference crystal's result", "program": "VASP 6.6.1, with our DFT code and pydefect 0.10.1 for a charged supercell's images", "known_error": "Our only tests on magnets were ten lines of Fe, Co, Ni, NiO, Co₃Sn₂S₂, CuBi₂O₄ and VN (to which r²SCAN gives moments), of which divalent Cu's lay 1.5 eV below the measured one, and the others from 0.7 below to 0.4 above, while in ionic oxides without moments most lines were about 1 eV too high."}, "notes": ["The spins were started in the crystal's antiferromagnetic order. The reference, IrO₂, is calculated with no moments allowed, so any shift includes what the moments themselves do.", "The hole leaves the supercell charged. The screening part includes a correction of +0.13 eV for its periodic images, with the electrons' permittivity of 7.0 to 89.7 that our DFT code gives in PBEsol+U.", "Counted from the valence band's top, as the known error's measurements of such crystals are too, a shift tells as much of that top as of the atom's charge. Counted from the Fermi level, as most spectra are, the line would lie higher by up to that top's real distance from the conduction band. The top is r²SCAN's, whose error differs between kinds of state, so a small shift between two crystals with unlike tops may be the functional's.", "The sites of O are numbered as the structure lists them, and a value without a site is the mean over its atoms.", "A positive shift is a higher binding energy than the reference's. The initial-state part is from the level's depth in the ground state, and the screening part is positive where the hole is screened less well than in the reference. Satellites, vibrations and surfaces are left out.", "The level's depth is from the crystal's own cell, and the screening part from two runs of the supercell with the same settings, with the hole and without. There the hole's atom is a species of its own, and the others may have softer PAW files.", "The reference was calculated at its measured structure.", "The remaining notes are on the crystal's structure and ground state.", "A real form can lie above another if it is made at high pressure or temperature. DFT can also misrank two forms, as r²SCAN puts rutile above anatase, and hcp Co above bcc.", "r²SCAN can choose the wrong magnetic order, or give one to a crystal that really has none."], "caution": "The crystal's structure or ground state is in some doubt; see the notes after the results.", "values": {"binding_energy_from_the_valence_band_top_eV": 529.05, "binding_energy_shift_eV": -0.95, "initial_state_part_eV": -1.21, "screening_part_eV": 0.26, "binding_energy_from_the_valence_band_top_by_site_eV": {"O1": 528.92, "O2": 529.12}, "binding_energy_shift_by_site_eV": {"O1": -1.08, "O2": -0.88}, "initial_state_part_by_site_eV": {"O1": -1.31, "O2": -1.16}, "screening_part_by_site_eV": {"O1": 0.23, "O2": 0.27}, "counted_from": "the valence band's top", "reference_counted_from": "the Fermi level"}, "structure": {"cell": {"a": 5.755, "c": 21.702}, "sites": [["Ba", "3a", 0, 0, 0], ["Ba", "6c", 0, 0, 0.2191], ["Ru", "3b", 0, 0, 0.5], ["Ru", "6c", 0, 0, 0.3837], ["O", "9e", 0.5, 0, 0], ["O", "18h", 0.1554, 0.8446, 0.5598]], "relaxed_in": "r²SCAN", "starting_structure": "a calculated one from the Materials Project"}, "ground_state": {"method": "r²SCAN", "program": "our DFT code", "energy_above_hull_meV_per_atom": 6, "magnetic_order": "antiferromagnetic"}, "notes_on_the_results": {"notes": ["The remaining notes are on the crystal's structure and ground state.", "The crystal lies 6 meV per atom above another structure of this formula, one from the Materials Project in space group P6_3/mmc.", "Without a U, the gap in r²SCAN of a compound with moments on an open d shell can be several times too narrow.", "The ground state leaves out spin–orbit coupling, which is strong on Ru, and can change or remove the moments, and with them the order and any gap."]}, "run_times": {"this_property": ["Our DFT code, PBEsol+U DFPT permittivity and Born charges with their ground state (15 atoms, 196 k-points, 256-point k-mesh for the field's response in a reduced basis, spin-polarised): 17 min on 16 vCPUs (Intel Xeon).", "pydefect, image-charge correction: 2 s on 4 vCPUs (Intel Xeon).", "Its runs, timed or not, include those on its reference."]}}